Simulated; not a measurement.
{"formula": "BaAs2O6", "space_group": "P-31m", "property": "refractive index and optical absorption", "method": {"name": "r²SCAN by independent particles, moved to HSE06's gap, without excitons, local fields, phonons or spin–orbit coupling", "program": "dft", "known_error": "In our tests on 54 crystals with direct gaps over 1.2 eV, it missed the refractive index measured below the gap by 3% on average, while Abbe numbers were about a quarter too high, and absorption near the edge was often only half the measured."}, "notes": ["Coordinates of k are in the reciprocal axes of the conventional cell.", "The remaining notes are on the crystal's structure and ground state.", "The gap in r²SCAN is typically 20 to 30% too narrow, by our tests."], "values": {"refractive_index_at_long_wavelengths": 1.8, "electronic_permittivity": 3.25, "refractive_index_at_589_nm": 1.82, "refractive_index_at_589_nm_by_polarisation": {"across c": 1.83, "along c": 1.81}, "birefringence_at_long_wavelengths": 0.016, "birefringence_at_589_nm": 0.018, "abbe_number": 53, "onset_of_direct_absorption_at_1_per_μm_eV": 5.99, "onset_above_band_gap_eV": 0.53, "onset_of_direct_absorption_at_10_per_μm_eV": 6.33, "direct_absorption_at_589_nm_per_μm": 0, "efficiency_of_an_ideal_solar_cell_0.5_μm_thick_by_direct_absorption_percent": 0.0}, "structure": {"cell": {"a": 4.898, "c": 5.867}, "sites": [["Ba", "1a", 0, 0, 0], ["As", "2d", "1/3", "2/3", 0.5], ["O", "6k", 0.3873, 0, 0.3221]], "relaxed_in": "r²SCAN", "starting_structure": "a calculated one from the Open Quantum Materials Database"}, "ground_state": {"method": "r²SCAN", "program": "dft", "energy_above_hull_meV_per_atom": 0, "magnetic_order": "none"}, "notes_on_the_results": {"notes": ["Every transition is moved up by 1.15 eV, which makes the least direct gap 5.75 eV, as in HSE06. The band gap in HSE06 is 5.46 eV, and without phonons nothing is absorbed between the two.", "The transition across r²SCAN's least direct gap, at a point near k = (0.04, 0, 0), is weak: its Kane energy 2|p|²/m is 0.10 eV, as a mean over polarisations (0.15 across c and 0.00 along c). That is summed over the 2 transitions within about 0.03 eV of the lowest. The first transition at that point whose mean Kane energy is 1 eV or more lies 0.32 eV higher.", "Some polarisation reaches 1 per μm at 5.93 eV, and at 6.18 eV all of them do, a spread of 0.25 eV. By axis, it is first reached at 5.93 eV across c and 6.18 eV along c.", "Up to 13 eV, the mean ε₂, smoothed, has peaks of 2.5 at 7.6 eV, 1.9 at 8.8 eV, 4.9 at 10.5 eV and 5.6 at 12.1 eV.", "The onsets share the error of HSE06's gap. In our tests on crystals other than halides to which it gave 4 to 6 eV, HSE06 missed 14 measured band gaps by 0.4 eV on average, nearly always too narrow, and 28 edges of absorption by as much, either way."]}, "run_times": {"this_property": ["HSE06 single point with band energies (9 atoms, 4×4×4 k-mesh, bands at 3 k-points): 14 s on 16 vCPUs (AMD EPYC).", "r²SCAN single point with independent-particle optics, 2 runs (9 atoms, 150 k-points): 7 s (1 k-point for the optics, 23 empty bands) and 9.6 min (33 empty bands) on 4 vCPUs (AMD EPYC).", "Together these used 42 vCPU-minutes."]}}